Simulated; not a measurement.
{"formula": "Ca3Ir2As4", "space_group": "C2/m", "property": "electric field gradients and quadrupole couplings", "method": {"name": "r²SCAN", "program": "dft", "known_error": "These runs use's own PAW data, which differ from the ground state's."}, "notes": ["The gradients are for atoms at rest. Vzz is the tensor's principal value of largest size. A coupling is the size of eQVzz/h, for the isotope's tabulated quadrupole moment Q (Stone, IAEA, INDC(NDS)-0833, 2021). A site's number counts its element's sites in the structure's order.", "Spin–orbit coupling is left out, which can move the gradients at and beside Ir. In our tests it moved some heavy elements' by next to nothing, and Bi's in Bi₂Se₃ by over half."], "caution": "Some of these results are doubtful; see the notes after them.", "values": {"sites": {"Ca1": {"Vzz_1e21_V_per_m2": 2.26, "asymmetry": 0.03, "isotope": "43Ca", "quadrupole_coupling_size_MHz": 2.23, "highest_NQR_line_MHz": 0.478}, "Ca2": {"Vzz_1e21_V_per_m2": 0.52, "asymmetry": 0.87, "isotope": "43Ca", "quadrupole_coupling_size_MHz": 0.515, "highest_NQR_line_MHz": 0.101}, "Ir": {"Vzz_1e21_V_per_m2": 7.12, "asymmetry": 0.7, "Vzz_axis": "at 65° to its shortest bond (to As)", "isotope": "191Ir", "quadrupole_coupling_size_MHz": 140, "highest_NQR_line_MHz": 75.6}, "As1": {"Vzz_1e21_V_per_m2": 8.6, "asymmetry": 0.43, "isotope": "75As", "quadrupole_coupling_size_MHz": 64.7, "highest_NQR_line_MHz": 33.3}, "As2": {"Vzz_1e21_V_per_m2": 17.6, "asymmetry": 0.83, "isotope": "75As", "quadrupole_coupling_size_MHz": 132, "highest_NQR_line_MHz": 73.4}}}, "structure": {"cell": {"a": 11.388, "b": 4.265, "c": 8.623, "beta": 113.78}, "sites": [["Ca", "2a", 0, 0, 0], ["Ca", "4i", 0.3751, 0, 0.2863], ["Ir", "4i", 0.3085, 0, 0.6223], ["As", "4i", 0.0942, 0, 0.3905], ["As", "4i", 0.3009, 0, 0.9035]], "relaxed_in": "r²SCAN", "starting_structure": "a calculated one from the Alexandria database"}, "ground_state": {"method": "r²SCAN", "program": "dft", "energy_above_hull_meV_per_atom": 100, "magnetic_order": "none"}, "notes_on_the_results": {"notes": ["By Löwdin's projections in the DFT code, Ir's d orbitals hold 8.09 electrons, and dxy + dx²−y² − (dxz + dyz)/2 − dz² is −0.05, with z along the axis of Vzz. These counts move charge from anions to cations, so they compare only between sites with like neighbours, and to about 0.03 electron. A positive imbalance makes Vzz more positive, but uneven p orbitals, which aren't counted, often outweigh it.", "The gradient at Ir is less sure than the known error says.", "At Ca1, Ca2, As1 and As2, a coarser mesh of k-points may change the gradient by up to a quarter, or by 0.04 × 10²¹ V/m² where it is small.", "Where the asymmetry is near 1, Vzz's sign and axis say little."]}, "run_times": {"this_property": ["r²SCAN single point with electric field gradients (9 atoms, 2,160 k-points): 78 s on 16 vCPUs (Intel Xeon).", "r²SCAN single point with electric field gradients on a coarser k-mesh as a check (9 atoms, 972 k-points): 2.7 min on 4 vCPUs (Intel Xeon).", "r²SCAN single point (9 atoms, 480 k-points): 14 s on 16 vCPUs (AMD EPYC).", "Together these used 35 vCPU-minutes."]}}